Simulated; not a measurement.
{"formula": "Cs2SnSb2", "space_group": "Ibam", "property": "electric field gradients and quadrupole couplings", "method": {"name": "r²SCAN+rVV10", "program": "dft", "known_error": "In our tests on 74 crystals, 83 quadrupole couplings of various elements lay typically 10% from the measured ones, and within 25% four times in five, though small ones can be far off."}, "notes": ["The gradients are for atoms at rest. Vzz is the tensor's principal value of largest size. A coupling is the size of eQVzz/h, for the isotope's tabulated quadrupole moment Q (Stone, IAEA, INDC(NDS)-0833, 2021).", "Spin–orbit coupling is left out, which can move the gradients at and beside Sn and Sb. In our tests it moved some heavy elements' by next to nothing, and Bi's in Bi₂Se₃ by over half.", "The remaining notes are on the crystal's structure and ground state.", "Without spin–orbit coupling, a narrow gap in r²SCAN+rVV10 of a compound of Sb, Te, Hg or Tl can be too wide as well as too narrow."], "structure": {"cell": {"a": 8.05, "b": 15.502, "c": 7.447}, "sites": [["Cs", "8j", 0.1694, 0.358, 0], ["Sn", "4a", 0, 0, 0.25], ["Sb", "8j", 0.1768, 0.1037, 0]], "relaxed_in": "r²SCAN+rVV10", "starting_structure": "a calculated one, made by putting other elements into a structure from the Materials Project or the Crystallography Open Database and relaxing it with the learned potential PET-OMat"}, "values": {"sites": {"Cs": {"Vzz_1e21_V_per_m2": 6.92, "asymmetry": 0.48, "isotope": "133Cs", "quadrupole_coupling_size_MHz": 0.574, "highest_NQR_line_MHz": 0.12}, "Sn": {"Vzz_1e21_V_per_m2": 0.53, "asymmetry": 0.09}, "Sb": {"Vzz_1e21_V_per_m2": -36.0, "asymmetry": 0.58, "Vzz_axis": "at 87° to its shortest bond (to Sn)", "isotope": "121Sb", "quadrupole_coupling_size_MHz": 473, "highest_NQR_line_MHz": 134}}}, "ground_state": {"method": "r²SCAN+rVV10", "program": "dft", "energy_above_hull_meV_per_atom": 0, "magnetic_order": "none"}, "notes_on_the_results": {"notes": ["By Löwdin's projections, Sb's p orbital along the axis of Vzz holds 1.53 electrons, and the two across it 1.07 each on average. These counts move charge from anions to cations, so they compare only between sites with like neighbours, and to about 0.03 electron. In our tests such counts followed large changes of a gradient, but not always those of about 10%."]}, "run_times": {"this_property": ["r²SCAN+rVV10 single point with electric field gradients (10 atoms, 96 k-points): 36 s on 4 vCPUs (Intel Xeon).", "r²SCAN+rVV10 single point (10 atoms, 96 k-points): 45 s on 4 vCPUs (Intel Xeon).", "Together these used 5.4 vCPU-minutes."]}}